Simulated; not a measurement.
{"formula": "Ca2YZn4Ge4", "space_group": "Immm", "property": "relaxed structure and formation energy", "method": {"name": "r²SCAN", "program": "dft", "known_error": "On alloys and other crystals with few anions or none in our tests, it missed measured formation enthalpies by 0.05 eV per atom and volumes by 1.5% on average. Its competing phases and elements may have used any of our builds. Put on one zero, their energies agreed within 0.13 meV per atom in nine of ten, but about one magnetic run in fifty ended in another state."}, "notes": ["A learned potential took the relaxation's first steps, and DFT finished it. No distortion of lower symmetry was looked for, except any that an order of spins or orbitals brings, so the crystal may be unstable against one.", "The hull is built from a list of measured and predicted phases of these elements, in the same method. Most of those were relaxed by a learned potential and then loosely by DFT, which in a few left the potential's cell as it was.", "In our tests the cohesive energies of 22 transition metals missed by 0.4 eV per atom on average, and a compound carries its elements' errors in proportion.", "The states at the Fermi level are averaged over about 0.1 eV.", "A label such as Zn1 counts that element's sites, in the structure's order.", "Our list of phases has no other structure of this formula, so none was compared."], "values": {"formation_energy_eV_per_atom": -0.543, "energy_above_hull_meV_per_atom": 22, "cohesive_energy_eV_per_atom": 3.24, "band_gap_eV": 0.0, "states_at_fermi_level_per_eV_per_atom": 0.3, "unenhanced_sommerfeld_coefficient_mJ_per_K2_per_mol_of_atoms": 0.71, "density_g_per_cm3": 5.47, "volume_Å3_per_atom": 19.91, "magnetic_order": "none", "dimensions_of_bonding": 3, "is_polar": false, "nearest_neighbours_Å": {"Zn–Ge": 2.4, "Ca–Ge": 3.16, "Y–Zn": 3.16}, "neighbours": {"Ca": "6 Ge (4 at 3.16 and 2 at 3.22 Å) and 8 Zn (4 at 3.21, 2 at 3.35 and 2 at 3.37 Å)", "Y": "4 Zn at 3.16 Å and 8 Ge at 3.19 Å", "Zn1": "3 Ge (2 at 2.40 and 1 at 2.43 Å), 2 Y at 3.16 Å and 4 Ca at 3.21 Å", "Zn2": "4 Ge at 2.56 Å, 4 Zn at 2.95 Å and 4 Ca (2 at 3.35 and 2 at 3.37 Å)", "Ge1": "5 Zn (1 at 2.43 and 4 at 2.56 Å) and 4 Ca at 3.16 Å", "Ge2": "2 Zn at 2.40 Å, 1 Ge at 2.42 Å, 4 Y at 3.19 Å and 2 Ca at 3.22 Å"}, "lowest_mixture_of_other_formulas": [{"formula": "CaZnGe", "space_group": "P6_3/mmc", "share_of_atoms": 0.443, "formation_energy_eV_per_atom": -0.624, "structure_is_from": "the Materials Project"}, {"formula": "Y4Zn5Ge6", "space_group": "Cmc2_1", "share_of_atoms": 0.341, "formation_energy_eV_per_atom": -0.639, "structure_is_from": "the Materials Project"}, {"formula": "Ca2Zn6Ge3", "space_group": "P-62m", "share_of_atoms": 0.188, "formation_energy_eV_per_atom": -0.373, "structure_is_from": "OQMD"}, {"formula": "Ge", "share_of_atoms": 0.028}], "energy_above_that_mixture_meV_per_atom": 22}, "structure": {"cell": {"a": 4.153, "b": 4.18, "c": 25.228}, "sites": [["Ca", "4i", 0, 0, 0.3545], ["Y", "2b", 0, 0.5, 0.5], ["Zn", "4i", 0, 0, 0.0946], ["Zn", "4j", 0.5, 0, 0.2504], ["Ge", "4i", 0, 0, 0.1908], ["Ge", "4j", 0.5, 0, 0.452]], "relaxed_in": "r²SCAN", "before_relaxation": {"source": "a calculated one from the Open Quantum Materials Database", "space_group": "Immm", "cell": {"a": 4.153, "b": 4.199, "c": 25.48}, "sites": [["Ca", "4i", 0, 0, 0.3545], ["Y", "2b", 0, 0.5, 0.5], ["Zn", "4i", 0, 0, 0.0945], ["Zn", "4j", 0.5, 0, 0.2501], ["Ge", "4i", 0, 0, 0.1906], ["Ge", "4j", 0.5, 0, 0.4522]]}}, "notes_on_the_results": {"notes": ["The formation energy is relative to fcc Ca, hcp Y (ferromagnetic in r²SCAN, unlike the real metal; the moments lower that metal by about 40 meV per Y atom), hcp Zn and diamond Ge.", "No lower state came from starting with parallel or opposed spins."]}, "run_times": {"relaxation_and_ground_state": ["The learned potential PET-MAD, first guess at the structure, which DFT may not use (11 atoms): 15 s on 4 vCPUs (AMD EPYC).", "r²SCAN single point, 7 runs (11 atoms): from 13 s (200 k-points, light settings) to 31 s (400 k-points) on 4 vCPUs (AMD EPYC), summing to 2.4 min.", "r²SCAN single point, 4 runs (22 atoms, spin-polarised, light settings): from 13 s (72 k-points) to 18 s (100 k-points) on 16 vCPUs (AMD EPYC), summing to 65 s.", "r²SCAN relaxation (11 atoms, 200 k-points, 5 steps): 9 s on 16 vCPUs (AMD EPYC).", "r²SCAN single point with band energies (11 atoms, 200 k-points, bands at 174 k-points): 15 s on 16 vCPUs (AMD EPYC).", "Together these used 34 vCPU-minutes."]}}